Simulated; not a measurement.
{"material": "amorphous Ta₀.₈Mg₀.₂O₂.₂ on Si", "family": "amorphous insulators on silicon, germanium and other cubic channels", "design": {"channel": "Si", "host": "Ta", "guest": "Mg", "share": 0.2, "nitrogen": 0}, "what": "one cell of amorphous Ta₀.₈Mg₀.₂O₂.₂", "formula": "Mg6Ta24O66", "method": "Quenched from the melt with the learned potential PET-MAD, which also gave the vibrations, and relaxed with its cell in r²SCAN (our DFT code). The gap with vibrations is from one snapshot, so its difference from the gap at rest is noisy. A gap is at Γ. It passes over one filled level for every 20 anions, and up to as many empty ones that are spread over fewer than ten atoms. The optical permittivity is from r²SCAN in VASP.", "check_against_measurements": {"summary": "This method failed its check, against internal photoemission from one group on 12 channels and photoemission from seven groups on silicon. Between channels, a change in the insulator's conduction edge over the channel's valence edge was 0.68 eV off (root mean square), where 0.5 was allowed and predicting no change gives 0.70. A change of insulator was 0.69 eV off for electrons, against 0.64, and 0.87 for holes, against 0.92. Without silica, both were about twice as far off as predicting no change. Against internal photoemission, the conduction edges of insulators other than silica lay 0.5 eV too low on silicon, on average, and 0.5 eV too high on germanium. Barriers for holes were 0.7 eV too high on average, and Al₂O₃'s and HfO₂'s on silicon 0.9 to 2.3 eV too high. Nine of the alloy channels weren't compared, SiGe among them. The channel's gap, which the barrier for electrons subtracts, is unchecked, as are the density, the permittivity and the bonds.", "properties": {}}, "caveats": ["By our own rule, a cell is partly crystallised if its cations' strongest Bragg peak is over half a perfect crystal's. Glassy ones have 0.15 to 0.4 of it, and some lie between.", "The hybrid's gaps of these glasses can miss those of real films by about 2 eV either way. Silica's is 9.9 eV against a measured 8.9 (Afanas'ev and Stesmans, 2000)."], "quench_ps": 13.8, "partly_crystallised": false, "density_g_cm3": 6.247, "optical_permittivity_zz": 3.579, "gap_ev": {"r2scan": 3.997, "hse06": 5.066, "dielectric_dependent_pbe0": 6.11, "dielectric_dependent_pbe0_with_vibrations": 5.878}, "cations": {"Mg": {"anions_around": 4.667, "median_bond_angstrom": 2.02}, "Ta": {"anions_around": 5.375, "median_bond_angstrom": 1.939}}, "largest_force_left_ev_angstrom": 0.039, "structure_from_learned_potential": {"lattice_angstrom": [[11.336, 0.0, 0.0], [0.0, 11.336, 0.0], [0.0, 0.0, 11.336]], "sites_fractional": [["O", 0.5033, 0.3462, 0.684], ["Ta", 0.7517, 0.3247, 0.1727], ["O", 0.2852, 0.1382, 0.1516], ["O", 0.4917, 0.0778, 0.6708], ["Ta", 0.7913, 0.138, 0.4367], ["Ta", 0.9451, 0.9385, 0.2235], ["O", 0.8538, 0.8218, 0.3198], ["O", 0.3082, 0.0409, 0.3566], ["O", 0.7392, 0.6436, 0.8335], ["O", 0.626, 0.8737, 0.1619], ["Ta", 0.3486, 0.8797, 0.9328], ["O", 0.3119, 0.0394, 0.9178], ["Ta", 0.9971, 0.4649, 0.6528], ["O", 0.8321, 0.264, 0.3181], ["O", 0.1538, 0.5477, 0.6225], ["Ta", 0.4253, 0.7018, 0.3864], ["Ta", 0.6718, 0.0367, 0.1298], ["O", 0.1362, 0.2455, 0.3297], ["Ta", 0.7173, 0.5171, 0.9574], ["O", 0.8285, 0.9461, 0.1136], ["O", 0.2775, 0.6409, 0.3059], ["Mg", 0.9907, 0.2112, 0.2483], ["O", 0.2689, 0.9104, 0.0868], ["O", 0.0941, 0.8001, 0.6379], ["O", 0.1444, 0.1956, 0.9501], ["O", 0.9214, 0.053, 0.3365], ["O", 0.735, 0.4853, 0.1284], ["O", 0.4196, 0.7446, 0.0278], ["O", 0.0755, 0.8258, 0.2149], ["O", 0.3621, 0.2885, 0.9723], ["Mg", 0.9169, 0.5913, 0.3895], ["O", 0.2885, 0.2173, 0.745], ["O", 0.6503, 0.6738, 0.0232], ["O", 0.3201, 0.7459, 0.5135], ["O", 0.4988, 0.8915, 0.8678], ["O", 0.7387, 0.9714, 0.4771], ["O", 0.6762, 0.4581, 0.5426], ["O", 0.3183, 0.4491, 0.8174], ["O", 0.6623, 0.4448, 0.792], ["Ta", 0.2099, 0.3239, 0.8615], ["Ta", 0.0087, 0.4909, 0.0712], ["Mg", 0.9928, 0.1783, 0.6959], ["O", 0.933, 0.5999, 0.7157], ["O", 0.07, 0.684, 0.4146], ["O", 0.677, 0.0517, 0.9472], ["Ta", 0.7376, 0.8131, 0.4384], ["O", 0.8015, 0.1683, 0.0948], ["Ta", 0.4364, 0.2239, 0.1018], ["Ta", 0.1754, 0.0569, 0.0359], ["O", 0.0981, 0.04, 0.7083], ["O", 0.9595, 0.4685, 0.4991], ["O", 0.243, 0.8228, 0.8183], ["O", 0.1433, 0.6099, 0.0851], ["O", 0.862, 0.3536, 0.6866], ["O", 0.4702, 0.55, 0.4516], ["Ta", 0.6999, 0.3349, 0.6603], ["Mg", 0.3695, 0.968, 0.2157], ["O", 0.4014, 0.2969, 0.2456], ["O", 0.4944, 0.0587, 0.1186], ["O", 0.7475, 0.6229, 0.3779], ["Mg", 0.5896, 0.7462, 0.8503], ["O", 0.1108, 0.4218, 0.96], ["O", 0.0516, 0.0638, 0.1548], ["O", 0.6966, 0.8506, 0.7446], ["O", 0.3505, 0.2397, 0.4903], ["O", 0.6832, 0.0884, 0.2822], ["Ta", 0.0929, 0.9033, 0.7852], ["O", 0.6772, 0.2234, 0.531], ["O", 0.7732, 0.3497, 0.9639], ["O", 0.0892, 0.335, 0.7332], ["O", 0.6851, 0.2017, 0.7736], ["O", 0.8942, 0.5564, 0.9799], ["O", 0.6019, 0.2613, 0.104], ["Ta", 0.8237, 0.7452, 0.7332], ["O", 0.9051, 0.1557, 0.5471], ["Ta", 0.1667, 0.6913, 0.5477], ["O", 0.6428, 0.3787, 0.3028], ["Ta", 0.4836, 0.4767, 0.8141], ["O", 0.9973, 0.5655, 0.2373], ["O", 0.5385, 0.6182, 0.2569], ["O", 0.9353, 0.841, 0.802], ["O", 0.4896, 0.6281, 0.7711], ["Ta", 0.4113, 0.2114, 0.6419], ["Ta", 0.7788, 0.1858, 0.9161], ["Ta", 0.1315, 0.6727, 0.2353], ["Ta", 0.5431, 0.7341, 0.1348], ["O", 0.5738, 0.7751, 0.4438], ["Mg", 0.6035, 0.0046, 0.7843], ["O", 0.8238, 0.7465, 0.5629], ["O", 0.9406, 0.3542, 0.1409], ["O", 0.0812, 0.9499, 0.9451], ["O", 0.4277, 0.8131, 0.2611], ["Ta", 0.6244, 0.5116, 0.3933], ["O", 0.914, 0.146, 0.8471], ["Ta", 0.2882, 0.1988, 0.3367], ["O", 0.5429, 0.483, 0.9684]]}, "structure_after_r2scan": {"lattice_angstrom": [[11.347, 0.034, -0.184], [0.034, 11.456, 0.047], [-0.184, 0.047, 11.342]], "sites_fractional": [["O", 0.5053, 0.3472, 0.6769], ["Ta", 0.7511, 0.3255, 0.1703], ["O", 0.2814, 0.1346, 0.155], ["O", 0.4922, 0.079, 0.6765], ["Ta", 0.7951, 0.1369, 0.4385], ["Ta", 0.9431, 0.9386, 0.2245], ["O", 0.8527, 0.8259, 0.3209], ["O", 0.3002, 0.0305, 0.3583], ["O", 0.7413, 0.6488, 0.8412], ["O", 0.6235, 0.8734, 0.1472], ["Ta", 0.3473, 0.8827, 0.9322], ["O", 0.3169, 0.0416, 0.9249], ["Ta", 0.9997, 0.4707, 0.6569], ["O", 0.8306, 0.2599, 0.3155], ["O", 0.151, 0.5608, 0.6308], ["Ta", 0.4265, 0.7023, 0.386], ["Ta", 0.6692, 0.0387, 0.1297], ["O", 0.1314, 0.2384, 0.327], ["Ta", 0.7155, 0.5189, 0.9571], ["O", 0.8244, 0.947, 0.1136], ["O", 0.2805, 0.644, 0.2994], ["Mg", 0.985, 0.2042, 0.2433], ["O", 0.2655, 0.9097, 0.0857], ["O", 0.0944, 0.8127, 0.626], ["O", 0.1466, 0.1915, 0.9446], ["O", 0.925, 0.0532, 0.336], ["O", 0.7416, 0.4875, 0.1275], ["O", 0.4102, 0.7435, 0.0276], ["O", 0.0714, 0.825, 0.2146], ["O", 0.3571, 0.2926, 0.9867], ["Mg", 0.9222, 0.5862, 0.3847], ["O", 0.2942, 0.2202, 0.7535], ["O", 0.6396, 0.6663, 0.022], ["O", 0.3234, 0.7434, 0.5115], ["O", 0.4982, 0.8872, 0.8716], ["O", 0.7457, 0.9722, 0.4814], ["O", 0.6796, 0.4604, 0.5385], ["O", 0.324, 0.4465, 0.8171], ["O", 0.6698, 0.45, 0.787], ["Ta", 0.2172, 0.3244, 0.8695], ["Ta", 0.0115, 0.4847, 0.0722], ["Mg", 0.99, 0.1899, 0.7028], ["O", 0.9279, 0.5998, 0.7188], ["O", 0.0733, 0.6813, 0.4116], ["O", 0.6711, 0.0567, 0.946], ["Ta", 0.74, 0.8166, 0.439], ["O", 0.7992, 0.1667, 0.0985], ["Ta", 0.4329, 0.2194, 0.1137], ["Ta", 0.1712, 0.0543, 0.0351], ["O", 0.0928, 0.0489, 0.7071], ["O", 0.9637, 0.4703, 0.502], ["O", 0.2432, 0.8315, 0.8112], ["O", 0.1326, 0.6177, 0.0798], ["O", 0.867, 0.3535, 0.6835], ["O", 0.476, 0.5537, 0.4487], ["Ta", 0.7039, 0.3394, 0.6567], ["Mg", 0.3657, 0.9651, 0.2178], ["O", 0.4017, 0.284, 0.2604], ["O", 0.4907, 0.0566, 0.125], ["O", 0.7534, 0.6242, 0.3759], ["Mg", 0.5889, 0.7448, 0.8468], ["O", 0.123, 0.416, 0.9749], ["O", 0.0482, 0.0599, 0.1494], ["O", 0.6935, 0.8497, 0.7446], ["O", 0.3394, 0.2284, 0.4971], ["O", 0.6849, 0.0784, 0.2842], ["Ta", 0.0913, 0.9091, 0.7754], ["O", 0.6848, 0.2246, 0.5293], ["O", 0.7592, 0.3462, 0.9726], ["O", 0.0927, 0.3436, 0.7403], ["O", 0.6863, 0.2114, 0.7731], ["O", 0.8967, 0.5394, 0.9711], ["O", 0.5991, 0.2543, 0.1139], ["Ta", 0.8223, 0.7458, 0.7355], ["O", 0.9115, 0.1565, 0.5472], ["Ta", 0.1681, 0.698, 0.5473], ["O", 0.6471, 0.3858, 0.2983], ["Ta", 0.4869, 0.4773, 0.8024], ["O", 0.0041, 0.5574, 0.2368], ["O", 0.539, 0.6199, 0.2548], ["O", 0.9369, 0.8426, 0.7959], ["O", 0.4916, 0.6288, 0.7631], ["Ta", 0.4106, 0.2114, 0.647], ["Ta", 0.7759, 0.1873, 0.9179], ["Ta", 0.1304, 0.6734, 0.2317], ["Ta", 0.5383, 0.736, 0.1322], ["O", 0.5778, 0.7757, 0.4423], ["Mg", 0.6007, 0.9976, 0.7882], ["O", 0.8222, 0.7472, 0.5662], ["O", 0.9404, 0.3498, 0.1392], ["O", 0.0824, 0.9512, 0.9369], ["O", 0.4321, 0.8138, 0.2593], ["Ta", 0.6294, 0.517, 0.3871], ["O", 0.9126, 0.1532, 0.8527], ["Ta", 0.2818, 0.1875, 0.3401], ["O", 0.5442, 0.4746, 0.9583]]}, "run_times": ["r²SCAN and HSE06 on the channel's crystal in our DFT code (8 atoms): 26 s on 16 vCPUs (Intel Xeon).", "melt, quench and vibrations of the glass with PET-MAD, 6 runs (96 atoms): 1,979 to 2,067 s each on 4 vCPUs (AMD EPYC).", "r²SCAN relaxation of the glass in our DFT code, 6 runs (96 atoms): 147 to 316 s each on 16 vCPUs (AMD EPYC).", "levels of the glass in our DFT code, once with HSE06 and twice with dielectric-dependent PBE0, 6 runs (96 atoms): 260 to 437 s each on 16 vCPUs (AMD EPYC, Intel Xeon).", "melt and quench of the insulator on the channel with PET-MAD, 10 runs (216 atoms): 671 to 1,313 s each on 16 vCPUs (AMD EPYC).", "r²SCAN relaxation of the stack in our DFT code, 10 runs (216 atoms): 101 to 351 s each on 16 vCPUs (AMD EPYC, Intel Xeon)."]}